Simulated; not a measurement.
{"formula": "Ba2Cr3As2O2", "space_group": "I4/mmm", "property": "magnetocrystalline anisotropy and orbital moments", "method": {"name": "r²SCAN with spin–orbit coupling, in the projected form, by second variation, summed by tetrahedra", "program": "dft", "known_error": "On 20 ferromagnetic metals in our tests, given their measured structures and orders, it had the measured easy direction for 16 and the anisotropy constant within a factor of two for 10, but another order can reverse its sign. r²SCAN has no unique form for spins that can tilt. On 60 random magnets with small cells, in the DFT code but with smearing, older PAW data and coarser k-meshes, the spin–orbit part in its multicollinear form, which we trust less, differed from the projected form's by a median of 21%, and had the other sign for 6. In the projected form, second variation came within 10% of self-consistent runs for 56 of the 58 of those that had both."}, "notes": ["These values belong to the calculated collinear order, which may well not be the real one, and another order would have others.", "The anisotropy is for 0 K, and includes the dipolar energy. We haven't tested the orbital moments against measurements.", "The remaining notes are on the crystal's structure and ground state.", "r²SCAN can give a metal moments that are too large, or that the real one lacks, and can choose the wrong order.", "r²SCAN's large moments on Cr made several metals' volumes over 5% too large in our tests.", "r²SCAN puts the magnetic metals Cr, Fe and Co too low in energy beside many of their compounds, so this crystal's energy above the hull may be too high."], "values": {"anisotropy_constant_MJ_per_m3": 0.52, "anisotropy_energy_meV_per_magnetic_atom": 0.19, "easy_axis": "c", "hard_axis": "a", "direction_is_clear_of_the_k_point_error": true, "orbital_moments_μB": {"spins along c": {"Cr1": -0.028, "Cr2": -0.012}, "spins along b": {"Cr1": -0.014, "Cr2": -0.012}}}, "structure": {"cell": {"a": 4.089, "c": 20.634}, "sites": [["Ba", "4e", 0, 0, 0.4109], ["Cr", "2a", 0, 0, 0], ["Cr", "4d", 0, 0.5, 0.25], ["As", "4e", 0, 0, 0.1768], ["O", "4c", 0, 0.5, 0]], "relaxed_in": "r²SCAN", "starting_structure": "a calculated one from the Open Quantum Materials Database"}, "ground_state": {"method": "r²SCAN", "program": "dft", "energy_above_hull_meV_per_atom": 17, "magnetic_order": "antiferromagnetic"}, "notes_on_the_results": {"notes": ["In the calculated order, spins are opposed in all of the Cr2–Cr2 pairs at 2.89 Å and in none of the Cr1–Cr1 pairs at 4.09 Å. An element's sites are numbered as they come in the structure. The real crystal's pattern can be another.", "Spin–orbit coupling is added to the collinear state by second variation. In r²SCAN the spin moments within atomic spheres are Cr1 ±2.91, Cr2 ±3.14, O ±0.03 μB.", "The easiest direction is c. Spins along b cost 0.186 meV per magnetic atom more, and along a, the hardest, 0.233. The barrier between the first two is K = 0.52 MJ/m³, to within about 0.01 from the k-points and how they are summed. The order has less symmetry than the crystal, and these directions are for one of its domains.", "In meV per magnetic atom, the energy along b less that along c is made of +0.177 from spin–orbit coupling in second variation with smearing, +0.004 from removing the smearing and +0.005 from the dipolar fields between the atoms (without a sample's shape). Half the change in each element's spin–orbit energy is Ba −0.010, Cr +0.111, As +0.078, O +0.000. That splits what two elements cause together equally between them, and would add up to the first part if second order were exact.", "Orbital moments are means over a site's atoms, projected on orthogonalised (Löwdin) atomic orbitals, in second variation, and positive where parallel to the atom's spin.", "The dipolar part is summed over the spin density of the run without spin–orbit coupling. It leaves out each atom's field on itself, taking an atom to be all the points that lie nearest to it. With touching spheres as the atoms, it would be +0.020 meV per magnetic atom, in place of +0.005.", "In its projected form, r²SCAN sees the spin density only along the direction that is being tested, so a tilt of the spins away from that direction has no exchange field.", "The finest k-mesh has 1,344 points. The directions' energies are summed on it by tetrahedra, which have no smearing but converge more slowly with the k-mesh. The density, the spin and orbital moments and the elements' shares have a Gaussian smearing of 0.1 eV. The PAW data and the cutoff, of 594 eV, are the defaults of the DFT code."]}, "run_times": {"this_property": ["r²SCAN single point (18 atoms, 168 k-points, spin-polarised): 52 s on 8 vCPUs (Intel Xeon).", "NumPy and SciPy, dipolar sum over the spin density: 10 s on 8 vCPUs (Intel Xeon).", "r²SCAN single point with force-theorem magnetic anisotropy, continued from the converged state (18 atoms, 168 k-points, 1,344-point k-mesh for the non-self-consistent bands, spin-polarised): 13 min on 8 vCPUs (Intel Xeon).", "Together these used 1.9 vCPU-hours."]}}